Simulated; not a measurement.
{"formula": "RbPrNb2O7", "space_group": "Imma", "property": "refractive index and optical absorption", "method": {"name": "r²SCAN by independent particles, moved to HSE06's gap, without excitons, local fields, phonons or spin–orbit coupling", "program": "our DFT code"}, "notes": ["The 4f electrons of Pr are held in the core, so every transition from or to them is missing, and the real crystal can absorb light below these onsets.", "The onsets share the error of HSE06's gap. In our tests on 25 oxides of early transition metals to which it gave 2 to 4 eV, HSE06 missed the measured gap, mostly an edge of absorption, by 0.4 eV on average, and was usually too wide.", "Coordinates of k are in the reciprocal axes of the conventional cell.", "The remaining notes are on the crystal's structure and ground state.", "Pr is calculated as trivalent, with its 4f electrons held in the core, so their moment and levels are left out. Its PAW file is pslibrary's, regenerated with an added f projector that was set by agreement with VASP.", "Pr's filled 4f level can really lie above the anions' bands, and narrow the gap greatly.", "The gap in r²SCAN is usually too narrow, unless a real 4f level lies inside it."], "values": {"refractive_index_at_long_wavelengths": 2.02, "electronic_permittivity": 4.06, "refractive_index_at_589_nm": 2.06, "refractive_index_at_589_nm_by_polarisation": {"along a": 2.05, "along b": 2.07, "along c": 2.07}, "birefringence_at_long_wavelengths": 0.035, "birefringence_at_589_nm": 0.025, "abbe_number": 29, "onset_of_direct_absorption_at_1_per_μm_eV": 3.84, "onset_above_band_gap_eV": 0.39, "onset_of_direct_absorption_at_10_per_μm_eV": 5.18, "direct_absorption_at_589_nm_per_μm": 0, "efficiency_of_an_ideal_solar_cell_0.5_μm_thick_by_direct_absorption_percent": 0.3}, "structure": {"cell": {"a": 5.463, "b": 22.111, "c": 5.523}, "sites": [["Rb", "4a", 0, 0, 0], ["Pr", "4e", 0, 0.25, 0.0108], ["Nb", "8h", 0, 0.1475, 0.5045], ["O", "4e", 0, 0.25, 0.4362], ["O", "8g", 0.25, 0.1556, 0.25], ["O", "8g", 0.25, 0.6766, 0.25], ["O", "8h", 0, 0.0685, 0.5545]], "relaxed_in": "r²SCAN", "starting_structure": "a calculated one from the Materials Project"}, "ground_state": {"method": "r²SCAN", "program": "our DFT code", "energy_above_hull_meV_per_atom": 25, "magnetic_order_without_4f_moments": "none"}, "notes_on_the_results": {"notes": ["Every transition is moved up by 1.01 eV, which makes the least direct gap 3.45 eV, as in HSE06. That is also its band gap, to within 0.02 eV.", "The transition across r²SCAN's least direct gap, at the zone-boundary point k = (0, 1, 0), is forbidden or nearly so: its Kane energy 2|p|²/m is under 0.01 eV. The first transition at that point whose mean Kane energy is 1 eV or more lies 0.95 eV higher.", "Direct absorption that is under 1 per μm, but can still matter in a thick piece, begins at the least direct gap of 3.45 eV.", "Some polarisation reaches 1 per μm at 3.79 eV, and at 5.28 eV all of them do, a spread of 1.49 eV. By axis, it is first reached at 3.82 eV along a, 5.28 eV along b and 3.79 eV along c.", "Up to 10 eV, the mean ε₂, smoothed, has peaks of 7.0 at 7.4 eV and 4.8 at 8.9 eV."], "on_the_method": {"known_error": "We have no test with 4f electrons held in the core, and in our tests on 54 other crystals with direct gaps over 1.2 eV, it missed the refractive index measured below the gap by 3% on average."}}, "run_times": {"this_property": ["Our DFT code, HSE06 single point with band energies (22 atoms, 25 k-points, bands at 7 k-points): 3.2 min on 16 vCPUs (AMD EPYC).", "Our DFT code, r²SCAN single point with independent-particle optics, 2 runs (22 atoms, 48 k-points): 27 s (1 k-point for the optics, 63 empty bands) and 7.5 min (100 empty bands) on 4 vCPUs (AMD EPYC).", "Together these used 83 vCPU-minutes."]}}